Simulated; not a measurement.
{"title": "Hydrogen abstraction by a radical, on hydroxylated monoclinic HfO₂(-111), with 2.3 terminal OH and 2.3 bridging OH per nm²: first HfCp(NMe₂)₃ binds at O–H and loses NMe₂ as HNMe₂; and in this step the radical O takes a hydrogen from the grafted group's NMe₂", "sort": "hydrogen abstraction by a radical", "process": "Steps of this sort occur in a plasma's half-cycle of atomic layer deposition. These molecules and this surface are one of many combinations that were calculated for comparison, and need not be a working process.", "equation": "O–Hf(C₅H₅)(NMe₂)₂* + O → O–Hf(C₅H₅)(NMe₂)(NMeCH₂)* + OH", "notation": "A star marks what is bound to the surface. The atoms before a grafted atom count the surface's hydrogens that its ligands have taken, and it may be bonded to more. Cp is cyclopentadienyl and NMe₂ is dimethylamido.", "surface": "hydroxylated monoclinic HfO₂(-111), with 2.3 terminal OH and 2.3 bridging OH per nm², carrying the product of O–H* + HfCp(NMe₂)₃ → O–Hf(C₅H₅)(NMe₂)₂* + HNMe₂. Its Hf atom is bonded to two O of the face's own", "molecules": ["HfCp(NMe₂)₃, (cyclopentadienyl)tris(dimethylamido)hafnium", "O, oxygen atom"], "series": [{"series": "on several surfaces: first HfCp(NMe₂)₃ binds at X–H and loses NMe₂ as HNMe₂; and in this step the radical O takes a hydrogen from the grafted group's NMe₂", "what_changes": "the surface", "here": "hydroxylated monoclinic HfO₂(-111), with 2.3 terminal OH and 2.3 bridging OH per nm²"}, {"series": "on hydroxylated monoclinic HfO₂(-111), with 2.3 terminal OH and 2.3 bridging OH per nm²: first a precursor of Hf binds at O–H and loses NMe₂ as HNMe₂; and in this step the radical O takes a hydrogen from the grafted group's NMe₂", "what_changes": "the rest of the precursor", "here": "HfCp(NMe₂)₃"}], "method": {"slab": "The slab was cut from the bulk crystal, with 3 trilayers, of which the lowest is held. Water was split on it, at places that were sought with the learned potential PET-MAD and ranked in r²SCAN+rVV10. Its back has the same ending, which is held too. The cell has r²SCAN+rVV10's own lattice constants. A terminal OH can lean over to bridge two Hf at almost no change of energy, so an adsorbate can move it. On the like face of ZrO₂ every OH is bridging. For this record DFT relaxed all but the 45 held atoms of the slab's 154 (Hf₃₇C₉H₂₈N₂O₇₈), in a periodic cell of 11.87 by 12.09 Å at 114° (1.31 nm²) that is 27.5 Å high.", "dft": "Plane-wave PAW DFT in our DFT code, with a cutoff of 540 eV (around which the plane waves fade out), the Γ point alone, Gaussian smearing of 0.01 eV and a dipole correction. Each gas is one molecule in a box, at the same cutoff. Structures were converged on r²SCAN+rVV10's own forces, to 0.03 eV/Å unless a doubt says otherwise, by our optimiser, in which a learned potential only chooses the next point. Each energy is then a single point with a search for lower electronic states, magnetic ones included. The values in HSE06-D3(BJ), rev-vdW-DF2, RPBE and ωB97M-V are such single points on r²SCAN+rVV10's structures, and not those methods' own minima or saddles. RPBE has no dispersion term, so can put a state that dispersion binds, as it does a large adsorbed molecule, far too high.", "search": "The radical was set down by rule at the 2 most open sites, and the path was sought in DFT from there. A wider search, with a learned potential, gave no path that DFT followed without other bonds changing. Another path, or another reaction altogether, may exist.", "zero_point_terms": "They are harmonic, from the vibrations of 7 atoms at and around the reacting bonds, with all the others held. Each is for r²SCAN+rVV10's own states, and needn't suit a method whose value is between others.", "warnings": "The optimiser's points go through the program's interface for dynamics, which can warn of a trajectory's energy whenever the search jumps to an unrelated structure. A real change of electronic state at a given structure shows against its single point, and is then listed as a doubt."}, "known_errors": ["This sort of step hasn't been checked against measurements. Where 17 of our saddles' energies from the gas were set against experiments, mostly for small molecules on silicon and metals, r²SCAN+rVV10 was off by 0.38 eV on average (70% of their mean size), and too low in 16. On the same structures the error was 0.30 eV (55%) in rev-vdW-DF2, 0.28 eV (51%) in RPBE.", "On our structures, mostly of non-metals, VASP's single points repeated 133 of r²SCAN+rVV10's barriers to 0.008 eV on average (1% of their mean size), and 159 reaction energies to 0.012 eV (1%). A finer k-mesh moved such values by under 0.01 eV on average (under 1%), and by 0.17 eV at most.", "Energies are electronic ones, extrapolated to no smearing, with no zero-point, thermal or entropy terms and no spin–orbit coupling. They hold for this slab and coverage, and the slab's size wasn't varied for this case."], "reacting_bonds": {"where_the_product's_search_began": "from a CH₃ bonded to one Hf and one N", "bonds_to_form": ["O155–H141"], "bonds_to_break": ["C137–H141"]}, "outcome": "No path for this step was found, so the barrier is unknown. One search ended thus: “What was to leave only moved into another bond.” The product is the lowest that a separate search with the potential found, relaxed by DFT.", "values": [{"quantity": "barrier", "definition": "No path was found.", "eV": null}, {"quantity": "reaction energy", "definition": "The energy of the products apart less that of the reactants apart. It's negative where the step releases energy.", "eV": {"r²SCAN+rVV10": -0.95, "HSE06-D3(BJ)": -0.76, "rev-vdW-DF2": -1.01, "RPBE": -1.05, "ωB97M-V": -0.73}, "agreement": "The slab's 4 methods with dispersion agree on the sign, and span 0.28 eV, or 29% of r²SCAN+rVV10's value. RPBE, without dispersion, has the same sign as r²SCAN+rVV10.", "zero_point_term_to_add_eV": {"r²SCAN+rVV10": -0.12}}], "states": {"about": "All of these are r²SCAN+rVV10's, unless a key names another method. An atom's number is its place in the cell, and a bonded neighbour is any atom within about 1.3 times the sum of the covalent radii, which at a saddle can be a mere contact. Stiff vibrations are the harmonic ones above 1300 cm⁻¹, of the atoms around the reacting bonds alone. Atoms' moments are Hirshfeld's. A slab's gap and edges are those of the whole thin slab at its k-points, surface states and underside included, so they aren't the material's own. Where a molecule has no bound empty level, its LUMO is a state of its box. The dipole is the whole cell's, and is positive where its positive end is on top.", "in_order": [{"state": "the surface before the step", "is": "a minimum", "lengths_Å": {"C137–H141": 1.1}, "stiff_vibrations_per_cm": [1438, 1477, 1516, 2976, 3050, 3070], "bonded_neighbours_Å": {"C137": "H142 1.09, H140 1.09, H141 1.10, N138 1.48, Hf126 2.73", "H141": "C137 1.10"}, "bader_charges_e": {"C137": 0.25, "H141": -0.03}, "gap_eV": {"r²SCAN+rVV10": 4.08, "HSE06-D3(BJ)": 5.04}, "band_edges_from_the_vacuum_eV": {"r²SCAN+rVV10": {"highest_filled": -5.77, "lowest_empty": -1.7}, "HSE06-D3(BJ)": {"highest_filled": -6.34, "lowest_empty": -1.3}}, "dipole_e_Å": 0.38}, {"state": "the arriving gas", "is": "an atom of O", "bonded_neighbours_Å": {"O155": "none"}, "bader_charges_e": {"O155": 0.0}, "moments_muB": {"molecule": 2.0, "O155": 2.0}}, {"state": "the surface after the step", "is": "a minimum", "stiff_vibrations_per_cm": [1497, 3099, 3214], "bonded_neighbours_Å": {"C137": "H142 1.08, H140 1.08, N138 1.38, Hf126 2.51"}, "bader_charges_e": {"C137": 0.24}, "moments_muB": {"cell": 1.0, "C137": 0.43, "N138": 0.17, "Hf126": 0.16}, "gap_eV": {"r²SCAN+rVV10": 1.51, "HSE06-D3(BJ)": 2.29}, "band_edges_from_the_vacuum_eV": {"r²SCAN+rVV10": {"highest_filled": -4.3, "lowest_empty": -2.79}, "HSE06-D3(BJ)": {"highest_filled": -4.72, "lowest_empty": -2.43}}, "dipole_e_Å": 0.39}, {"state": "the leaving gas", "is": "a molecule of HO", "lengths_Å": {"O155–H141": 0.97}, "stiff_vibrations_per_cm": [3715], "bonded_neighbours_Å": {"H141": "O155 0.97", "O155": "H141 0.97"}, "bader_charges_e": {"H141": 0.56, "O155": -0.56}, "moments_muB": {"molecule": 1.0, "O155": 0.96}, "homo_lumo_gap_eV": {"r²SCAN+rVV10": 2.34, "HSE06-D3(BJ)": 4.1}}]}, "structures": {"about": "Positions in Å of the reacting groups and the atoms that hold them, with the vacuum along +z. The slab is periodic in its plane, so two bonded atoms may be printed a cell apart. The minima and saddles are r²SCAN+rVV10's.", "the surface before the step": "Hf126 -2.18 8.73 17.70; C137 0.29 7.58 17.80; N138 -0.95 6.93 17.34; H140 0.42 8.57 17.34; H141 0.31 7.68 18.90; H142 1.17 7.00 17.51", "the surface after the step": "Hf126 -2.15 8.74 17.72; C137 0.11 7.66 17.80; N138 -0.89 6.86 17.31; H140 0.66 7.34 18.68; H142 0.55 8.42 17.16"}, "run_times": ["search for the lowest product with the learned potential PET-MAD and D3(BJ), 2 runs (155 to 164 atoms): 359 to 758 s each on 16 vCPUs (AMD EPYC, Intel Xeon).", "first guesses at the step's saddles with the learned potential PET-MAD and D3(BJ) (164 atoms): 849 s on 16 vCPUs (AMD EPYC).", "relaxations with a learned potential, and not DFT (154 atoms): 60 s on one shared H100.", "checks of the proposed structures with the learned potential PET-MAD and D3(BJ) (164 atoms): 59 s on 8 vCPUs (Intel Xeon).", "r²SCAN+rVV10 relaxation in our DFT code, with the learned potential PET-MAD choosing the steps, 9 runs (126 to 154 atoms): 44 to 780 s each on 16 vCPUs (AMD EPYC).", "r²SCAN+rVV10 single point in our DFT code, with a search for lower electronic states, 9 runs (126 to 154 atoms): 99 to 281 s each on 16 vCPUs (AMD EPYC).", "r²SCAN+rVV10 relaxation of a molecule in our DFT code, with the learned potential PET-MAD choosing the steps (38 atoms): 103 s on 16 vCPUs (AMD EPYC).", "r²SCAN+rVV10 single point of a molecule in our DFT code, with a search for lower electronic states (38 atoms): 48 s on 16 vCPUs (AMD EPYC).", "r²SCAN+rVV10 relaxation of a molecule in our DFT code, with the learned potential PET-MAD choosing the steps, 2 runs (1 to 2 atoms): 26 to 86 s each on 8 vCPUs (AMD EPYC, Intel Xeon).", "r²SCAN+rVV10 single point of a molecule in our DFT code, with a search for lower electronic states, 2 runs (1 to 2 atoms): 25 to 55 s each on 8 vCPUs (AMD EPYC, Intel Xeon).", "r²SCAN+rVV10 search for saddles and their ends in our DFT code, with the learned potential PET-MAD choosing the steps (155 atoms): 9,729 s on 16 vCPUs (AMD EPYC).", "rev-vdW-DF2 single point of a molecule in our DFT code, with a search for lower electronic states, 2 runs (1 to 2 atoms): 21 to 49 s each on 8 vCPUs (AMD EPYC, Intel Xeon).", "RPBE single point of a molecule in our DFT code, with a search for lower electronic states, 2 runs (1 to 2 atoms): 10 to 32 s each on 8 vCPUs (AMD EPYC, Intel Xeon).", "HSE06-D3(BJ) single point of a molecule in our DFT code, with a search for lower electronic states, 2 runs (1 to 2 atoms): 10 to 40 s each on 8 vCPUs (AMD EPYC, Intel Xeon).", "ωB97M-V single point of a molecule in our DFT code, with a search for lower electronic states, 2 runs (1 to 2 atoms): 20 to 95 s each on 8 vCPUs (AMD EPYC, Intel Xeon).", "rev-vdW-DF2 single point in our DFT code, with a search for lower electronic states, 2 runs (153 to 154 atoms): 103 to 199 s each on 16 vCPUs (AMD EPYC).", "RPBE single point in our DFT code, with a search for lower electronic states, 2 runs (153 to 154 atoms): 67 to 150 s each on 16 vCPUs (AMD EPYC).", "HSE06-D3(BJ) single point in our DFT code, with a search for lower electronic states, 2 runs (153 to 154 atoms): 17 to 21 s each on one H200.", "ωB97M-V single point in our DFT code, with a search for lower electronic states, 2 runs (153 to 154 atoms): 42 to 45 s each on one H200.", "r²SCAN+rVV10 force constants by finite differences in our DFT code, 2 runs (153 to 154 atoms): 576 to 1,055 s each on 16 vCPUs (AMD EPYC).", "r²SCAN+rVV10 force constants by finite differences in our DFT code, 2 runs (1 to 2 atoms): 32 to 216 s each on 8 vCPUs (AMD EPYC, Intel Xeon).", "search for the step's paths with the learned potential PET-MAD and D3(BJ) (155 atoms): 11,726 s on 16 vCPUs (AMD EPYC)."]}